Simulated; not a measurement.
{"formula": "HgGeI2", "space_group": "R3m", "property": "relaxed structure and formation energy", "method": {"name": "r²SCAN+rVV10", "program": "our DFT code"}, "notes": ["A learned potential took the relaxation's first steps, and DFT finished it. No distortion of lower symmetry was looked for, except any that an order of spins or orbitals brings, so the crystal may be unstable against one.", "The values with spin–orbit coupling rest on a further run, with no atom moved. All the others leave it out. In our tests on six compounds, our DFT code and VASP differed by 0.01 eV per atom on average in the coupling's effect on the formation energy.", "The hull is built from a list of measured and predicted phases of these elements, in the same method. Most of those were relaxed by a learned potential and then loosely by DFT, which in a few left the potential's cell as it was.", "A label such as I1 counts that element's sites, in the structure's order.", "Our list of phases has no other structure of this formula, so none was compared.", "The gap of a halide in r²SCAN+rVV10 is typically 25 to 35% too narrow, by our tests.", "With spin–orbit coupling a gap in r²SCAN+rVV10 is usually too narrow, so it needn't be nearer the real one than the gap without."], "structure": {"cell": {"a": 4.159, "c": 28.67}, "sites": [["Hg", "3a", 0, 0, 0], ["Ge", "3a", 0, 0, 0.1669], ["I", "3a", 0, 0, 0.5624], ["I", "3a", 0, 0, 0.7715]], "relaxed_in": "r²SCAN+rVV10", "before_relaxation": {"source": "a calculated one from the Alexandria database", "space_group": "R3m", "cell": {"a": 4.262, "c": 31.464}, "sites": [["Hg", "3a", 0, 0, 0], ["Ge", "3a", 0, 0, 0.1668], ["I", "3a", 0, 0, 0.5561], ["I", "3a", 0, 0, 0.7774]]}}, "values": {"formation_energy_eV_per_atom": -0.15, "energy_above_hull_meV_per_atom": 113, "cohesive_energy_eV_per_atom": 2.08, "band_gap_eV": 2.0, "gap_is_direct": true, "least_direct_gap_eV": 2.0, "density_g_per_cm3": 6.11, "volume_Å3_per_atom": 35.78, "magnetic_order": "none", "formation_energy_with_spin_orbit_eV_per_atom": -0.119, "band_gap_with_spin_orbit_eV": 1.87, "least_direct_gap_with_spin_orbit_eV": 1.87, "dimensions_of_bonding": 3, "is_polar": true, "nearest_neighbours_Å": {"Ge–I": 2.99, "Hg–I": 3.83}, "neighbours": {"Hg": "6 I (3 at 3.83 and 3 at 3.85 Å)", "Ge": "6 I at 2.99 Å [GeI₆ octahedron]", "I1": "3 Ge at 2.99 Å and 3 Hg at 3.83 Å", "I2": "3 Ge at 2.99 Å and 3 Hg at 3.85 Å"}, "lowest_mixture_of_other_formulas": [{"formula": "HgI", "space_group": "I4/mmm", "share_of_atoms": 0.5, "formation_energy_eV_per_atom": -0.295, "structure_is_from": "the Materials Project"}, {"formula": "GeI2", "space_group": "R-3m", "share_of_atoms": 0.375, "formation_energy_eV_per_atom": -0.307, "structure_is_from": "the Materials Project"}, {"formula": "Ge", "share_of_atoms": 0.125}], "energy_above_that_mixture_meV_per_atom": 113}, "notes_on_the_results": {"notes": ["Through its 6 I, Hg shares a face with 1 Ge, edges with 6 Hg and 3 Ge, and corners with 9 Ge. Through its 6 I, Ge shares a face with 1 Hg, edges with 3 Hg and 6 Ge, and corners with 9 Hg.", "The crystal's strongest bonds, judged by their lengths, formed layers before its relaxation, and now form a three-dimensional network. A bond that joins them, Hg–I, has shortened from 4.26 to 3.83 Å.", "The formation energy is relative to solid Hg, diamond Ge and solid I₂.", "No moments survive from a start with parallel spins.", "The band gap is direct, at Γ."], "on_the_method": {"known_error": "On compounds with a large volume per atom in our tests, it missed measured formation enthalpies by 0.06 eV per atom and volumes by 1.7% on average. Its competing phases and elements may have used any of our builds. Put on one zero, their energies agreed within 0.13 meV per atom in nine of ten, but about one magnetic run in fifty ended in another state."}}, "run_times": {"relaxation_and_ground_state": ["The learned potential PET-MAD, first guess at the structure, which DFT may not use (4 atoms): 13 s on 4 vCPUs (Intel Xeon).", "Our DFT code, r²SCAN+rVV10 single point, 2 runs (4 atoms): 8 s (49 k-points) and 11 s (100 k-points, spin-polarised) on 4 vCPUs (Intel Xeon).", "Our DFT code, r²SCAN+rVV10 relaxation, 2 runs (4 atoms): 19 s (100 k-points, 5 steps) and 24 s (338 k-points, 4 steps) on 4 vCPUs (Intel Xeon).", "Our DFT code, r²SCAN+rVV10 single point with band energies, 2 runs (4 atoms, 100 k-points): 8 s (bands at 4 k-points) and 16 s (bands at 59 k-points) on 4 vCPUs (Intel Xeon).", "Our DFT code, r²SCAN+rVV10+SOC single point with band energies (4 atoms, 49 k-points, bands at 9 k-points): 16 s on 4 vCPUs (Intel Xeon).", "Our DFT code, r²SCAN+rVV10+SOC single point with band energies (4 atoms, 49 k-points, with a search for the band edges over many further k-points): 8 s on 16 vCPUs (Intel Xeon).", "Together these used 9.8 vCPU-minutes."]}}